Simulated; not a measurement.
{"series": "Sharp joins of Co and TiN", "what_changes": "their faces or their orientation, and with those the strains of the match", "about": "These values are gathered from the members' own records, and the series may have further members that aren't given here. A pair of members is compared in the methods that have both. The methods disagree on it if two put it in opposite orders, each by more than any stated margin, and it's otherwise too close to tell if one is within that margin. Signs are counted likewise. A percentage is null where the mean size is within the margin. Agreement between methods doesn't show that they're right.", "quantities": [{"quantity": "the specific resistance at 300 K, in fΩ m²", "methods_and_checks": ["Landauer transmission at zero bias between perfect leads, by plane-wave DFT, with every method on one structure. The value is 1/G − (1/G₁ + 1/G₂)/2, where G₁ and G₂ are the ballistic conductances of the two leads alone. In a magnet each spin's resistance is found alone, and the two are combined in parallel. This method missed its lab check. On sharp joins of 27 pairs of elemental metals, the main method differed from the resistances measured in cold, mostly sputtered multilayers by a factor of 1.8 on average, with 16 too high, and several off by over threefold. A magnet counted by a quarter of the sum of its two spins' resistances. Without the 4 pairs that mix most in those samples the mean factor was 1.6. Where two pairs' measurements differ by over 75%, it ordered them rightly 83% of the time. Through a layer of h-BN it was many orders of magnitude under the one measurement, whose transferred sheet may not have been in clean contact. We found no usable measurement for a conducting liner, a residue or a compound's join."], "members": [{"member": "N-terminated TiN(111) | Co(0001)"}, {"member": "Ti-terminated TiN(111) | Co(0001)"}, {"member": "TiN(001) | Co(0001)"}]}, {"quantity": "the work of adhesion (the least, where several interfaces were parted), in J/m²", "methods_and_checks": ["Plane-wave DFT, at 0 K, with the other methods as single points. Works of adhesion missed our lab check, on 12 similar pairs, nearly all with Cu. Clean cells at 0 K differed from the measurements, most of which were made hot, by 99% of their size on average (10 too high)."], "members": [{"member": "N-terminated TiN(111) | Co(0001)"}, {"member": "Ti-terminated TiN(111) | Co(0001)"}, {"member": "TiN(001) | Co(0001)"}]}]}